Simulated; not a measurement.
{"series": "P on N in GaN", "what_changes": "the dopant's concentration, and with it the shape of its ordered array", "about": "These values are gathered from the members' own records, and the series may have further members that aren't given here. A pair of members is compared in the methods that have both. The methods disagree on it if two put it in opposite orders, each by more than any stated margin, and it's otherwise too close to tell if one is within that margin. Signs are counted likewise. A percentage is null where the mean size is within the margin. Agreement between methods doesn't show that they're right.", "quantities": [{"quantity": "free electrons for each dopant, with holes negative", "methods_and_checks": ["Plane-wave PAW calculations in VASP 6.6.1 (our patched build) of ordered supercells with the undoped lattice, on r²SCAN's structures (with rVV10 in a layered host), with no spin–orbit coupling. Our own script unfolds their bands onto the host's."], "members": [{"member": "1.39% of the N sites (6.1×10²⁰ cm⁻³)", "note": "In r²SCAN, TASK and LAK other states lie between the host's edges, so the cell's own gap is narrower.", "r²SCAN": 0.0, "TASK": 0.0, "LAK": 0.0}, {"member": "2.78% of the N sites (1.2×10²¹ cm⁻³)", "note": "In HSE06 a band edge isn't well defined.", "HSE06": 0.0, "r²SCAN": 0.0, "TASK": 0.0, "LAK": 0.0}, {"member": "6.25% of the N sites (2.7×10²¹ cm⁻³)", "note": "In HSE06, r²SCAN, TASK and LAK a band edge isn't well defined.", "HSE06": 0.0, "r²SCAN": 0.0, "TASK": 0.0, "LAK": 0.0}], "agreement": {"margin": 0.15, "all methods": {"on_each_member's_sign": {"agree": 0, "disagree": 0, "too_close_to_tell": 3}, "on_each_pair's_order": {"agree": 0, "disagree": 0, "too_close_to_tell": 3}}, "TASK against r²SCAN": {"on_each_member's_sign": {"agree": 0, "disagree": 0, "too_close_to_tell": 3}, "on_each_pair's_order": {"agree": 0, "disagree": 0, "too_close_to_tell": 3}, "mean_difference": 0.0, "mean_absolute_difference_as_percent_of_the_mean_size": null, "mean_absolute_difference_in_changes_between_members_as_percent_of_their_mean_size": null}, "LAK against r²SCAN": {"on_each_member's_sign": {"agree": 0, "disagree": 0, "too_close_to_tell": 3}, "on_each_pair's_order": {"agree": 0, "disagree": 0, "too_close_to_tell": 3}, "mean_difference": 0.0, "mean_absolute_difference_as_percent_of_the_mean_size": null, "mean_absolute_difference_in_changes_between_members_as_percent_of_their_mean_size": null}, "HSE06 against r²SCAN": {"on_each_member's_sign": {"agree": 0, "disagree": 0, "too_close_to_tell": 2}, "on_each_pair's_order": {"agree": 0, "disagree": 0, "too_close_to_tell": 1}, "mean_difference": 0.0, "mean_absolute_difference_as_percent_of_the_mean_size": null, "mean_absolute_difference_in_changes_between_members_as_percent_of_their_mean_size": null}}}, {"quantity": "the gap between the cell's own filled and empty bands, at the undoped lattice, in eV", "methods_and_checks": ["Plane-wave PAW calculations in VASP 6.6.1 (our patched build) of ordered supercells with the undoped lattice, on r²SCAN's structures (with rVV10 in a layered host), with no spin–orbit coupling. Our own script unfolds their bands onto the host's. It's over the k-points that were run, and counts the dopant's own bands. It's negative where they overlap, and isn't given where the carriers are clearly free or a band is partly filled. "], "members": [{"member": "1.39% of the N sites (6.1×10²⁰ cm⁻³)", "note": "In r²SCAN, TASK and LAK other states lie between the host's edges, so the cell's own gap is narrower.", "r²SCAN": 2.224, "TASK": 2.874, "LAK": 2.61}, {"member": "2.78% of the N sites (1.2×10²¹ cm⁻³)", "note": "In HSE06 a band edge isn't well defined.", "HSE06": 2.895, "r²SCAN": 2.083, "TASK": 2.73, "LAK": 2.485}, {"member": "6.25% of the N sites (2.7×10²¹ cm⁻³)", "note": "In HSE06, r²SCAN, TASK and LAK a band edge isn't well defined.", "HSE06": 2.38, "r²SCAN": 1.61, "TASK": 2.223, "LAK": 2.025}], "agreement": {"margin": 0.01, "all methods": {"on_each_member's_sign": {"agree": 3, "disagree": 0}, "on_each_pair's_order": {"agree": 3, "disagree": 0}}, "TASK against r²SCAN": {"on_each_member's_sign": {"agree": 3, "disagree": 0}, "on_each_pair's_order": {"agree": 3, "disagree": 0}, "mean_difference": 0.637, "mean_absolute_difference_as_percent_of_the_mean_size": 32.3, "mean_absolute_difference_in_changes_between_members_as_percent_of_their_mean_size": 6.0}, "LAK against r²SCAN": {"on_each_member's_sign": {"agree": 3, "disagree": 0}, "on_each_pair's_order": {"agree": 3, "disagree": 0}, "mean_difference": 0.401, "mean_absolute_difference_as_percent_of_the_mean_size": 20.3, "mean_absolute_difference_in_changes_between_members_as_percent_of_their_mean_size": 4.7}, "HSE06 against r²SCAN": {"on_each_member's_sign": {"agree": 2, "disagree": 0}, "on_each_pair's_order": {"agree": 1, "disagree": 0}, "mean_difference": 0.791, "mean_absolute_difference_as_percent_of_the_mean_size": 42.8, "mean_absolute_difference_in_changes_between_members_as_percent_of_their_mean_size": 8.9}}}, {"quantity": "the change in the gap between the host's band edges, at the undoped lattice, in eV", "methods_and_checks": ["Plane-wave PAW calculations in VASP 6.6.1 (our patched build) of ordered supercells with the undoped lattice, on r²SCAN's structures (with rVV10 in a layered host), with no spin–orbit coupling. Our own script unfolds their bands onto the host's. None of these functionals has the carriers' dynamical screening, which narrows a real doped crystal's gap, and only the hybrid has part of their exchange. The gap's narrowing by carriers missed our check: for Si in β-Ga₂O₃ and Zn in GaAs, HSE06 gave only about 12% of that inferred from measurements, and the meta-GGAs about 5%. For 11 isovalent dopants in tetrahedral hosts and In₂O₃, HSE06's change of gap, with the lattice free, always had the measured sign, and a median error of 0.02 eV, or 18% (15 to 34% in the meta-GGAs). It missed our check on the differences between one host's dopants. The array's shape matters. For 147 dopants in two shapes of cell, scaled to one concentration, r²SCAN's change of gap differed by a median of 0.012 eV (28% of it), and for one in ten by over 0.04 eV, or more than its own size. The edges are the host's own, at Γ and at Γ, and each is the mean of any states that the dopant splits, at one k-point of the cell. Its own states, a split-off one or another valley may lie further into the gap."], "members": [{"member": "1.39% of the N sites (6.1×10²⁰ cm⁻³)", "note": "In r²SCAN, TASK and LAK other states lie between the host's edges, so the cell's own gap is narrower.", "r²SCAN": -0.004, "TASK": -0.006, "LAK": -0.002}, {"member": "2.78% of the N sites (1.2×10²¹ cm⁻³)", "note": "In HSE06 a band edge isn't well defined.", "r²SCAN": -0.244, "TASK": -0.256, "LAK": -0.219}, {"member": "6.25% of the N sites (2.7×10²¹ cm⁻³)", "note": "In HSE06, r²SCAN, TASK and LAK a band edge isn't well defined."}], "agreement": {"margin": 0.01, "all methods": {"on_each_member's_sign": {"agree": 1, "disagree": 0, "too_close_to_tell": 1}, "on_each_pair's_order": {"agree": 1, "disagree": 0}}, "TASK against r²SCAN": {"on_each_member's_sign": {"agree": 1, "disagree": 0, "too_close_to_tell": 1}, "on_each_pair's_order": {"agree": 1, "disagree": 0}, "mean_difference": -0.007, "mean_absolute_difference_as_percent_of_the_mean_size": 5.6, "mean_absolute_difference_in_changes_between_members_as_percent_of_their_mean_size": 4.2}, "LAK against r²SCAN": {"on_each_member's_sign": {"agree": 1, "disagree": 0, "too_close_to_tell": 1}, "on_each_pair's_order": {"agree": 1, "disagree": 0}, "mean_difference": 0.0135, "mean_absolute_difference_as_percent_of_the_mean_size": 10.9, "mean_absolute_difference_in_changes_between_members_as_percent_of_their_mean_size": 9.6}}}, {"quantity": "the change in the gap once the lattice is free, in eV", "methods_and_checks": ["Plane-wave PAW calculations in VASP 6.6.1 (our patched build) of ordered supercells with the undoped lattice, on r²SCAN's structures (with rVV10 in a layered host), with no spin–orbit coupling. Our own script unfolds their bands onto the host's. None of these functionals has the carriers' dynamical screening, which narrows a real doped crystal's gap, and only the hybrid has part of their exchange. The gap's narrowing by carriers missed our check: for Si in β-Ga₂O₃ and Zn in GaAs, HSE06 gave only about 12% of that inferred from measurements, and the meta-GGAs about 5%. For 11 isovalent dopants in tetrahedral hosts and In₂O₃, HSE06's change of gap, with the lattice free, always had the measured sign, and a median error of 0.02 eV, or 18% (15 to 34% in the meta-GGAs). It missed our check on the differences between one host's dopants. The array's shape matters. For 147 dopants in two shapes of cell, scaled to one concentration, r²SCAN's change of gap differed by a median of 0.012 eV (28% of it), and for one in ten by over 0.04 eV, or more than its own size. The edges are the host's own, at Γ and at Γ, and each is the mean of any states that the dopant splits, at one k-point of the cell. Its own states, a split-off one or another valley may lie further into the gap. To that is added the undoped host's change of gap, in r²SCAN, under the strain that would free the doped cell."], "members": [{"member": "1.39% of the N sites (6.1×10²⁰ cm⁻³)", "note": "In r²SCAN, TASK and LAK other states lie between the host's edges, so the cell's own gap is narrower.", "r²SCAN": -0.066, "TASK": -0.068, "LAK": -0.063}, {"member": "2.78% of the N sites (1.2×10²¹ cm⁻³)", "note": "In HSE06 a band edge isn't well defined.", "r²SCAN": -0.366, "TASK": -0.378, "LAK": -0.341}, {"member": "6.25% of the N sites (2.7×10²¹ cm⁻³)", "note": "In HSE06, r²SCAN, TASK and LAK a band edge isn't well defined."}], "agreement": {"margin": 0.01, "all methods": {"on_each_member's_sign": {"agree": 2, "disagree": 0}, "on_each_pair's_order": {"agree": 1, "disagree": 0}}, "TASK against r²SCAN": {"on_each_member's_sign": {"agree": 2, "disagree": 0}, "on_each_pair's_order": {"agree": 1, "disagree": 0}, "mean_difference": -0.007, "mean_absolute_difference_as_percent_of_the_mean_size": 3.2, "mean_absolute_difference_in_changes_between_members_as_percent_of_their_mean_size": 3.3}, "LAK against r²SCAN": {"on_each_member's_sign": {"agree": 2, "disagree": 0}, "on_each_pair's_order": {"agree": 1, "disagree": 0}, "mean_difference": 0.014, "mean_absolute_difference_as_percent_of_the_mean_size": 6.5, "mean_absolute_difference_in_changes_between_members_as_percent_of_their_mean_size": 7.3}}}, {"quantity": "the lattice's mean linear strain over the dopants' density, in Å³", "methods_and_checks": ["r²SCAN in VASP 6.6.1 (our patched build): the stress of an ordered supercell, relaxed at the undoped lattice, over the host's stiffness. Against measured lattices, for 17 dopants in Si, Ge, diamond, GaAs, GaSb and two oxides, the median error in the strain over the dopants' density was 0.25 Å³, or 9%, with every sign right, which passed our check. In those oxides, Nb's in SrTiO₃ was 1% too large, and Sn's in In₂O₃ 37% too small. It has no layered host."], "members": [{"member": "1.39% of the N sites (6.1×10²⁰ cm⁻³)", "note": "In r²SCAN, TASK and LAK other states lie between the host's edges, so the cell's own gap is narrower.", "r²SCAN": 4.71}, {"member": "2.78% of the N sites (1.2×10²¹ cm⁻³)", "note": "In HSE06 a band edge isn't well defined.", "r²SCAN": 4.76}, {"member": "6.25% of the N sites (2.7×10²¹ cm⁻³)", "note": "In HSE06, r²SCAN, TASK and LAK a band edge isn't well defined.", "r²SCAN": 4.91}]}]}